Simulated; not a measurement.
{"material": "Sr(001) on V-ended V₂AlC(0001) (211 MAX structure)", "family": "metal films on conducting carbides and nitrides", "design": {"metal": "Sr(001)", "substrate": "V2AlC(0001):V"}, "interface": "Sr(001) on V-ended V₂AlC(0001) (211 MAX structure)", "metal_structure": "fcc", "model": "A clean film on a clean face, at 0 K. It is strained to a common cell with at least six of its atoms to a layer, and never to a smaller one or a multiple of that, even where the two lattices match, so it usually meets the face at many different sites. The work of adhesion is the work to part them, or twice the metal's surface energy if that is less. The contact angle follows from it by the Young–Dupré equation.", "method": "r²SCAN+rVV10 with PAW at 450 eV, in the DFT code. The learned potential PET-MAD searched for the face's reconstruction and the film's placing, and DFT relaxed the lowest that it found, with the ceramic's lower half held and the film's outer layers rigid. There is no dipole correction. Each material's crystal and surface energy, and an insulator's band edges, were calculated once beforehand, and aren't among this design's timed runs.", "check_against_measurements": {"summary": "The work of adhesion was compared with published wetting, mostly read at second hand (Samsonov 1980, Xiao 1996, Nicholas 1998, Frage 2002, and others). Nearly all is of liquid drops, whose works were divided by 0.78, the median ratio of the liquids' measured tensions to the calculated surface energies. Only six pairs on these crystals were scored, too few for a verdict. Changes between Ag, Cu, Co and Ni on TiN were 0.89 J/m² off, against 1.68 for predicting none. The one change of substrate was 2.7 J/m² off, against a single doubtful angle for Co on ZrN, so the least change is supported only for a change of metal. On TiN and TiC, Ag, Cu, Co and Sn came out 0.5 to 1.2 J/m² too high. Pairs that reacted in the laboratory or were disputed were left out, though some are allowed here, such as Co on TiC. The angle was not scored, and the height is unchecked. Those six are all on the rock salt structure. Two that were found later, Cu on Mo₂C and Ag on Ti₂SnC, were missed by 0.1 and 0.2 J/m². The second was calculated to wet fully, so its value is just twice silver's surface energy. The other structures are unchecked, as are films of Sb, Bi and compounds.", "properties": {"work of adhesion": {"bar": "missed, with an error in a change of 1.30 J/m² where at most 0.45 was allowed, on 4 independent changes where 8 were needed", "least_change_taken_as_resolved": "1.5 J/m²"}}}, "warnings": ["This face's ending names its highest atoms, or an ionic crystal's highest cation, which needn't make up its whole outer plane."], "work_of_adhesion_J_per_m2": 0.84, "work_to_part_J_per_m2": 1.87, "work_to_part_before_sides_relax_J_per_m2": 1.93, "work_to_part_by_PET_MAD_J_per_m2": 1.82, "given_back_as_sides_relax_J_per_m2": {"film": 0.03, "ceramic": 0.03}, "contact_angle_degrees": 0, "metal_surface_energy_J_per_m2": 0.42, "ceramic_surface_energy_mean_of_both_faces_J_per_m2": 2.72, "first_layer_above_highest_ceramic_atom_angstrom": 2.86, "first_layer_to_nearest_ceramic_atom": {"Sr–Al": {"least_angstrom": 7.24, "mean_angstrom": 7.37, "film_atoms": 6, "film_atoms_near_the_least": 6, "near_means_within_angstrom": 0.35}, "Sr–V": {"least_angstrom": 2.92, "mean_angstrom": 3.15, "film_atoms": 6, "film_atoms_near_the_least": 4, "near_means_within_angstrom": 0.35}, "Sr–C": {"least_angstrom": 3.98, "mean_angstrom": 4.15, "film_atoms": 6, "film_atoms_near_the_least": 6, "near_means_within_angstrom": 0.35}}, "in_the_top_angstrom_of_a_cell_of_the_bare_face": "1 V", "area_angstrom2": 107.7, "film_principal_strains": [0.0072, -0.0308], "angle_as_laid_between_film_shortest_in_plane_bond_and_face_shortest_repeat_degrees": 0.0, "k_mesh": [3, 2, 1], "crystals": ["V₂AlC is indexed in P63/mmc, with a = 2.880 Å, c = 13.098 Å, as DFT relaxed it. It started from the Materials Project's entry mp-1025497, which PET-MAD relaxed first."], "structure_relaxed_by_PET_MAD": {"cell_angstrom": [[-8.64, 0.0, 0.0], [4.32, -12.471, 0.0], [0.0, 0.0, 34.326]], "elements": ["Al", "Al", "Al", "Al", "Al", "Al", "Al", "Al", "Al", "Al", "Al", "Al", "Al", "Al", "Al", "V", "V", "V", "V", "V", "V", "V", "V", "V", "V", "V", "V", "V", "V", "V", "C", "C", "C", "C", "C", "C", "C", "C", "C", "C", "C", "C", "C", "C", "C", "V", "V", "V", "V", "V", "V", "V", "V", "V", "V", "V", "V", "V", "V", "V", "Al", "Al", "Al", "Al", "Al", "Al", "Al", "Al", "Al", "Al", "Al", "Al", "Al", "Al", "Al", "V", "V", "V", "V", "V", "V", "V", "V", "V", "V", "V", "V", "V", "V", "V", "C", "C", "C", "C", "C", "C", "C", "C", "C", "C", "C", "C", "C", "C", "C", "V", "V", "V", "V", "V", "V", "V", "V", "V", "V", "V", "V", "V", "V", "V", "Sr", "Sr", "Sr", "Sr", "Sr", "Sr", "Sr", "Sr", "Sr", "Sr", "Sr", "Sr", "Sr", "Sr", "Sr", "Sr", "Sr", "Sr", "Sr", "Sr", "Sr", "Sr", "Sr", "Sr"], "positions_angstrom": [[-2.879, -8.315, 5.5], [-4.319, -5.821, 5.5], [-5.759, -3.327, 5.5], [-7.199, -0.832, 5.5], [0.001, -8.315, 5.5], [-1.439, -5.821, 5.5], [-2.879, -3.327, 5.5], [-4.319, -0.832, 5.5], [-1.439, -10.809, 5.5], [-5.759, -8.315, 5.5], [1.441, -5.821, 5.5], [0.001, -3.327, 5.5], [-1.439, -0.832, 5.5], [1.441, -10.809, 5.5], [-4.319, -10.809, 5.5], [-1.44, -9.145, 7.651], [-2.88, -6.651, 7.651], [-4.32, -4.157, 7.651], [-5.76, -1.663, 7.651], [1.44, -9.145, 7.651], [-0.0, -6.651, 7.651], [-1.44, -4.157, 7.651], [-2.88, -1.663, 7.651], [-0.0, -11.639, 7.651], [-4.32, -9.145, 7.651], [-5.76, -6.651, 7.651], [1.44, -4.157, 7.651], [-0.0, -1.663, 7.651], [2.88, -11.639, 7.651], [-2.88, -11.639, 7.651], [-2.88, -9.977, 8.779], [-4.32, -7.482, 8.779], [-5.76, -4.988, 8.779], [-7.2, -2.494, 8.779], [-0.0, -9.977, 8.779], [-1.44, -7.482, 8.779], [-2.88, -4.988, 8.779], [-4.32, -2.494, 8.779], [-5.76, -0.0, 8.779], [2.88, -9.977, 8.779], [1.44, -7.482, 8.779], [-0.0, -4.988, 8.779], [-1.44, -2.494, 8.779], [-2.88, -0.0, 8.779], [-0.0, -0.0, 8.779], [-2.88, -8.314, 9.905], [-4.32, -5.82, 9.905], [-5.76, -3.326, 9.905], [-7.2, -0.831, 9.905], [0.0, -8.314, 9.905], [-1.44, -5.82, 9.905], [-2.88, -3.326, 9.905], [-4.32, -0.831, 9.905], [-1.44, -10.808, 9.905], [2.88, -8.314, 9.905], [1.44, -5.82, 9.905], [0.0, -3.326, 9.905], [-1.44, -0.831, 9.905], [1.44, -10.808, 9.905], [-4.32, -10.808, 9.905], [-1.442, -9.152, 12.073], [-2.882, -6.653, 12.074], [-4.322, -4.154, 12.078], [-5.762, -1.67, 12.076], [1.437, -9.152, 12.07], [-0.002, -6.653, 12.074], [-1.442, -4.153, 12.081], [-2.882, -1.67, 12.075], [-0.003, -11.642, 12.076], [-4.32, -9.152, 12.07], [-5.762, -6.653, 12.073], [1.438, -4.154, 12.078], [-0.002, -1.67, 12.076], [2.878, -11.643, 12.078], [-2.881, -11.642, 12.076], [-2.88, -8.336, 14.255], [-4.318, -5.809, 14.253], [-5.761, -3.343, 14.286], [-7.206, -0.845, 14.257], [-0.001, -8.337, 14.254], [-1.441, -5.818, 14.254], [-2.886, -3.326, 14.285], [-4.316, -0.846, 14.256], [-1.441, -10.813, 14.273], [2.879, -8.345, 14.256], [1.437, -5.808, 14.252], [0.005, -3.327, 14.285], [-1.441, -0.863, 14.261], [1.428, -10.802, 14.264], [-4.308, -10.803, 14.265], [-2.875, -9.986, 15.417], [-4.32, -7.501, 15.362], [-5.761, -4.985, 15.413], [-7.199, -2.509, 15.422], [-0.007, -9.987, 15.416], [-1.441, -7.482, 15.372], [-2.882, -4.998, 15.398], [-4.323, -2.509, 15.421], [-5.761, 0.005, 15.388], [2.879, -9.979, 15.408], [1.438, -7.501, 15.362], [-0.0, -4.998, 15.398], [-1.441, -2.508, 15.432], [-2.885, -0.012, 15.376], [0.002, -0.013, 15.377], [-1.441, -9.125, 16.468], [-2.908, -6.668, 16.445], [-4.307, -4.182, 16.523], [-5.76, -1.639, 16.44], [1.428, -9.145, 16.509], [0.024, -6.667, 16.444], [-1.442, -4.199, 16.476], [-2.894, -1.652, 16.494], [0.015, -11.662, 16.475], [-4.312, -9.144, 16.508], [-5.761, -6.668, 16.401], [1.424, -4.182, 16.524], [0.01, -1.651, 16.494], [2.877, -11.665, 16.412], [-2.898, -11.663, 16.476], [-5.757, -6.744, 19.298], [-5.757, -11.105, 19.294], [-5.756, -15.157, 19.369], [-10.07, -6.708, 19.261], [-1.437, -10.806, 19.301], [-1.44, -14.923, 19.316], [-3.606, -4.698, 22.679], [-3.616, -8.856, 22.654], [-3.604, -13.012, 22.687], [-7.914, -4.692, 22.672], [-7.923, -8.85, 22.662], [-7.92, -13.009, 22.691], [-5.768, -6.78, 25.793], [-5.768, -10.937, 25.793], [-5.768, -15.094, 25.793], [-10.088, -6.78, 25.793], [-1.448, -10.937, 25.793], [-1.448, -15.094, 25.793], [-3.608, -4.702, 28.826], [-3.608, -8.859, 28.826], [-3.608, -13.016, 28.826], [-7.928, -4.702, 28.826], [-7.928, -8.859, 28.826], [-7.928, -13.016, 28.826]]}, "structure_relaxed_by_DFT": {"cell_angstrom": [[-8.64, 0.0, 0.0], [4.32, -12.471, 0.0], [0.0, 0.0, 34.326]], "elements": ["Al", "Al", "Al", "Al", "Al", "Al", "Al", "Al", "Al", "Al", "Al", "Al", "Al", "Al", "Al", "V", "V", "V", "V", "V", "V", "V", "V", "V", "V", "V", "V", "V", "V", "V", "C", "C", "C", "C", "C", "C", "C", "C", "C", "C", "C", "C", "C", "C", "C", "V", "V", "V", "V", "V", "V", "V", "V", "V", "V", "V", "V", "V", "V", "V", "Al", "Al", "Al", "Al", "Al", "Al", "Al", "Al", "Al", "Al", "Al", "Al", "Al", "Al", "Al", "V", "V", "V", "V", "V", "V", "V", "V", "V", "V", "V", "V", "V", "V", "V", "C", "C", "C", "C", "C", "C", "C", "C", "C", "C", "C", "C", "C", "C", "C", "V", "V", "V", "V", "V", "V", "V", "V", "V", "V", "V", "V", "V", "V", "V", "Sr", "Sr", "Sr", "Sr", "Sr", "Sr", "Sr", "Sr", "Sr", "Sr", "Sr", "Sr", "Sr", "Sr", "Sr", "Sr", "Sr", "Sr", "Sr", "Sr", "Sr", "Sr", "Sr", "Sr"], "positions_angstrom": [[-2.879, -8.315, 5.5], [-4.319, -5.821, 5.5], [-5.759, -3.327, 5.5], [-7.199, -0.832, 5.5], [0.001, -8.315, 5.5], [-1.439, -5.821, 5.5], [-2.879, -3.327, 5.5], [-4.319, -0.832, 5.5], [-1.439, -10.809, 5.5], [-5.759, -8.315, 5.5], [1.441, -5.821, 5.5], [0.001, -3.327, 5.5], [-1.439, -0.832, 5.5], [1.441, -10.809, 5.5], [-4.319, -10.809, 5.5], [-1.44, -9.145, 7.651], [-2.88, -6.651, 7.651], [-4.32, -4.157, 7.651], [-5.76, -1.663, 7.651], [1.44, -9.145, 7.651], [-0.0, -6.651, 7.651], [-1.44, -4.157, 7.651], [-2.88, -1.663, 7.651], [-0.0, -11.639, 7.651], [-4.32, -9.145, 7.651], [-5.76, -6.651, 7.651], [1.44, -4.157, 7.651], [-0.0, -1.663, 7.651], [2.88, -11.639, 7.651], [-2.88, -11.639, 7.651], [-2.88, -9.977, 8.779], [-4.32, -7.482, 8.779], [-5.76, -4.988, 8.779], [-7.2, -2.494, 8.779], [-0.0, -9.977, 8.779], [-1.44, -7.482, 8.779], [-2.88, -4.988, 8.779], [-4.32, -2.494, 8.779], [-5.76, -0.0, 8.779], [2.88, -9.977, 8.779], [1.44, -7.482, 8.779], [-0.0, -4.988, 8.779], [-1.44, -2.494, 8.779], [-2.88, -0.0, 8.779], [-0.0, -0.0, 8.779], [-2.88, -8.314, 9.905], [-4.32, -5.82, 9.905], [-5.76, -3.326, 9.905], [-7.2, -0.831, 9.905], [0.0, -8.314, 9.905], [-1.44, -5.82, 9.905], [-2.88, -3.326, 9.905], [-4.32, -0.831, 9.905], [-1.44, -10.808, 9.905], [2.88, -8.314, 9.905], [1.44, -5.82, 9.905], [0.0, -3.326, 9.905], [-1.44, -0.831, 9.905], [1.44, -10.808, 9.905], [-4.32, -10.808, 9.905], [-1.441, -9.146, 12.051], [-2.88, -6.651, 12.054], [-4.32, -4.156, 12.054], [-5.761, -1.666, 12.05], [1.439, -9.146, 12.052], [-0.002, -6.651, 12.054], [-1.441, -4.157, 12.054], [-2.88, -1.667, 12.051], [-0.001, -11.637, 12.053], [-4.32, -9.146, 12.052], [-5.761, -6.651, 12.054], [1.438, -4.156, 12.054], [-0.002, -1.667, 12.051], [2.879, -11.637, 12.053], [-2.881, -11.637, 12.053], [-2.88, -8.32, 14.209], [-4.319, -5.81, 14.21], [-5.76, -3.327, 14.212], [-7.202, -0.836, 14.2], [0.001, -8.32, 14.209], [-1.439, -5.815, 14.214], [-2.881, -3.326, 14.215], [-4.317, -0.836, 14.2], [-1.44, -10.798, 14.213], [2.88, -8.322, 14.208], [1.439, -5.811, 14.21], [0.002, -3.326, 14.215], [-1.44, -0.841, 14.206], [1.439, -10.8, 14.213], [-4.318, -10.8, 14.213], [-2.879, -9.978, 15.362], [-4.316, -7.49, 15.336], [-5.76, -4.973, 15.353], [-7.197, -2.5, 15.349], [-0.001, -9.977, 15.362], [-1.44, -7.481, 15.333], [-2.883, -4.988, 15.359], [-4.323, -2.5, 15.349], [-5.76, 0.012, 15.326], [2.88, -9.97, 15.358], [1.437, -7.491, 15.336], [0.003, -4.988, 15.359], [-1.44, -2.495, 15.35], [-2.886, -0.006, 15.336], [0.006, -0.006, 15.336], [-1.44, -9.134, 16.439], [-2.883, -6.66, 16.422], [-4.318, -4.158, 16.462], [-5.76, -1.639, 16.398], [1.436, -9.141, 16.46], [0.003, -6.66, 16.421], [-1.44, -4.167, 16.439], [-2.886, -1.663, 16.432], [0.004, -11.65, 16.428], [-4.316, -9.141, 16.46], [-5.76, -6.65, 16.378], [1.438, -4.158, 16.462], [0.006, -1.662, 16.432], [2.88, -11.658, 16.391], [-2.884, -11.65, 16.429], [-5.756, -6.704, 19.297], [-5.765, -10.857, 19.321], [-5.759, -15.024, 19.328], [-10.075, -6.742, 19.345], [-1.443, -10.93, 19.325], [-1.438, -15.075, 19.307], [-3.604, -4.666, 22.59], [-3.609, -8.822, 22.591], [-3.601, -12.981, 22.597], [-7.913, -4.665, 22.592], [-7.916, -8.822, 22.591], [-7.921, -12.981, 22.598], [-5.762, -6.756, 25.716], [-5.762, -10.913, 25.716], [-5.762, -15.07, 25.716], [-10.082, -6.756, 25.716], [-1.442, -10.913, 25.716], [-1.442, -15.07, 25.716], [-3.602, -4.678, 28.749], [-3.602, -8.835, 28.749], [-3.602, -12.992, 28.749], [-7.922, -4.678, 28.749], [-7.922, -8.835, 28.749], [-7.922, -12.992, 28.749]]}, "work_of_adhesion_is_capped": "The calculated work to part is larger than the metal's own work of cohesion, so the work of adhesion is the latter. The work to part is the interface's, and a margin of under about 0.1 J/m² doesn't settle which would break first.", "run_times": ["search of a film's placings with PET-MAD (144 atoms): 164 s on 16 vCPUs (AMD EPYC).", "r²SCAN+rVV10 relaxation of a slab, 5 runs (24 to 144 atoms): 41 to 558 s each on 16 vCPUs (AMD EPYC, Intel Xeon)."]}